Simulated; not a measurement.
{"formula": "Cd2SnSiAs4", "space_group": "I-4", "property": "electronic permittivity and Born charges", "method": {"name": "HSE06 perturbation theory, with the ions held, on the structure from r²SCAN+rVV10", "program": "dft", "known_error": "In our tests of HSE06 on 19 crystals without moments, the electronic permittivity was typically 2% from the measured one, and at worst 35% too low."}, "notes": ["The structure's stability wasn't tested in HSE06.", "The values leave out spin–orbit coupling."], "caution": "Some of these results are doubtful; see the notes after them.", "values": {"electronic_permittivity": null, "refractive_index": null, "principal_refractive_indices": null, "birefringence": null, "reflectance_below_the_gap": null, "electronic_polarisability_Å3_per_formula_unit": null, "electronic_permittivity_tensor": null, "born_charges_e": null}, "structure": {"cell": {"a": 5.999, "c": 11.454}, "sites": [["Cd", "2a", 0, 0, 0], ["Cd", "2c", 0, 0.5, 0.25], ["Sn", "2b", 0, 0, 0.5], ["Si", "2d", 0, 0.5, 0.75], ["As", "8g", 0.228, 0.2697, 0.6333]], "relaxed_in": "r²SCAN+rVV10", "starting_structure": "a calculated one, made by putting other elements into a structure from the Materials Project or the Crystallography Open Database and relaxing it with the learned potential PET-OMat"}, "ground_state": {"method": "r²SCAN+rVV10", "program": "dft", "energy_above_hull_meV_per_atom": 2, "magnetic_order": "none"}, "notes_on_the_results": {"notes": ["The numbers that follow are only as calculated, and are too unsure to count as results. The response to a field didn't converge with the k-points of our usual mesh, and no finer one was run.", "Electronic permittivity ε∞, with the ions held: 10.43 in the plane of a and b and 10.53 along c, with a mean of 10.46. Well below the gap and above the vibrations, the mean gives a refractive index of 3.234, and the birefringence is 0.017, with the higher index for a field along c.", "Born charges in e, as means over directions: Cd1 +2.19, Cd2 +2.18 (principal values +1.69, +2.43 and +2.43), Sn +2.42, Si +1.88, As −2.17 (principal values −2.59, −2.14 and −1.78).", "Where the gap without exact exchange is narrow or closed, as it is here, HSE06's electronic permittivity can be far off.", "The remaining notes are on the crystal's structure and ground state.", "At its size, the gap in r²SCAN+rVV10 is typically 20 to 40% too narrow, by our tests, and can be under half the real one."]}, "run_times": {"this_property": ["HSE06 single point (8 atoms, 36 k-points): 71 s on 16 vCPUs (AMD EPYC).", "HSE06 DFPT permittivity and Born charges with their ground state (8 atoms, 36 k-points): 7.2 min on 16 vCPUs (AMD EPYC).", "Together these used 2.2 vCPU-hours."]}}